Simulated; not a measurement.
{"material": "amorphous Ga₈₇Sn₁₃ oxide", "family": "amorphous oxide semiconductors", "design": {"base": "Ga", "second": "Sn", "second_percent": 13, "third": null, "third_percent": 0, "fourth": null, "fourth_percent": 0}, "nominal_atomic_percent": {"Ga": 33.92, "O": 61.01, "Sn": 5.07}, "method": "One cell of this glass, which learned potentials quenched from the melt and DFT then relaxed. One cell's values scatter about the glass's. Springs kept the hot anions from pairing. So fast a quench leaves more disorder than a real glass has, and the composition may really crystallise or unmix. VASP then calculated the cells in r²SCAN+rVV10 at one k-point, without spin. A cell counts as relaxed if no force is over 0.15 eV/Å. A learned potential proposes how the ions follow a strain or a field, and directions in which it slides are pinned. That can leave one cell's modulus a fifth too high. The moduli are Voigt's averages, an upper bound. Neighbours are counted within 1.32 times the cation's usual distance to its three nearest anions, and their means are over the cations. The mean bond length averages each kind of bond's median. The formation energy is from the elements' crystals and molecules, whose runs had their own cutoff and k-meshes, with no correction. The electrons' responses are plain r²SCAN's. The spectrum is of independent electrons on a finer mesh, with the empty bands raised by HSE06's shift. Tauc's line is fitted where α is 30,000 to 200,000 per cm, and no gap is given where it ends well below the cells' lowest transitions. The index is at 633 nm, from ε∞ in a finite field, with that spectrum's dispersion.", "check_against_measurements": {"summary": "Against measurements on dense films and bulk glasses of oxides and oxynitrides, this method's mean error, and its root-mean-square error in a change, were: density 1% low and 5% (45 cases); Young's modulus 18% low and 21% (29 cases); index 1% high and 3% (34 cases); dielectric constant κ 3% low and 37% (76 cases); Tauc gap 13% low and 23% (31 cases, and 1 with no value). Over amorphous materials of all sorts, they were 1% high and 2% for 50 bond lengths, and 1% high and 13% for 53 coordination numbers. No formation energy or thermal conductivity was compared.", "properties": {"density": {"bar": "met", "least_change_taken_as_resolved": "12%"}, "Young's modulus": {"bar": "missed, with an error in a change of 21% (23% among films), against a bar of 11% and 64% for predicting no change", "least_change_taken_as_resolved": "26%"}, "refractive index": {"bar": "missed, with an error in a change of 4.1% among films, against a bar of 3.5% and 19% for predicting no change", "least_change_taken_as_resolved": "7%"}, "dielectric constant κ": {"bar": "missed, with an error in a change of 37% (45% among films), against a bar of 15% and 90% for predicting no change", "least_change_taken_as_resolved": "57%"}, "mean bond length": {"bar": "missed, with an error in a change of 2.7% among films, against a bar of 2% and 22% for predicting no change", "least_change_taken_as_resolved": "4%"}, "mean coordination number": {"bar": "missed, with an error in a change of 13% (15% among films), against a bar of 10% and 69% for predicting no change", "least_change_taken_as_resolved": "17%"}}}, "atoms_in_the_cell": {"Ga": 34, "O": 61, "Sn": 5}, "density_g_per_cm3": 5.506, "youngs_modulus_gpa": 100.842, "mean_coordination": 4.667, "mean_bond_length_angstrom": 1.921, "formation_energy_ev_per_atom": -1.956, "static_dielectric_constant": 12.004, "refractive_index": 1.931, "bulk_modulus_gpa": 105.934, "shear_modulus_gpa": 37.59, "electronic_dielectric_constant": 3.604, "hse06_gap_between_levels_at_gamma_ev": 3.316, "failures": [], "structure_from_the_learned_potential": {"cubic_cell_side_angstrom": 10.61, "positions_angstrom": {"Ga": [[7.76, 0.532, 9.993], [4.78, 3.52, 9.081], [8.263, 0.199, 2.337], [3.876, 0.318, 7.445], [10.593, 2.761, 0.487], [2.523, 2.385, 5.214], [5.369, 10.594, 1.209], [0.462, 7.106, 3.058], [7.123, 4.494, 3.474], [3.65, 4.359, 3.084], [10.532, 4.064, 3.378], [9.869, 7.427, 5.642], [2.242, 5.015, 0.326], [4.065, 6.646, 7.847], [5.166, 6.854, 4.76], [6.235, 1.312, 7.299], [0.042, 1.729, 6.876], [5.957, 8.201, 9.746], [7.974, 5.97, 1.019], [7.973, 3.433, 9.377], [3.035, 2.369, 0.737], [9.757, 9.202, 8.067], [1.373, 0.218, 9.43], [1.925, 8.024, 6.033], [6.326, 2.965, 1.365], [2.141, 5.228, 5.583], [9.94, 9.021, 0.519], [10.366, 6.169, 10.059], [5.17, 6.481, 1.734], [8.37, 0.283, 5.602], [7.714, 8.009, 3.46], [5.02, 4.17, 6.207], [8.193, 6.298, 8.195], [6.438, 8.719, 6.68]], "O": [[5.567, 10.115, 7.571], [9.994, 10.471, 1.665], [4.165, 7.713, 9.349], [6.865, 7.602, 8.23], [7.318, 6.352, 2.788], [9.566, 7.256, 0.884], [6.583, 0.277, 5.422], [4.951, 4.994, 7.911], [1.582, 6.543, 9.97], [1.011, 9.219, 10.31], [3.49, 5.704, 4.344], [2.4, 6.507, 7.013], [3.796, 2.708, 3.873], [2.43, 3.784, 1.814], [8.905, 1.894, 6.263], [6.386, 6.891, 0.397], [2.713, 10.12, 8.473], [0.929, 6.703, 4.922], [9.712, 7.359, 8.681], [6.574, 2.59, 3.255], [6.28, 3.565, 10.166], [4.994, 10.551, 3.076], [4.659, 1.886, 8.25], [4.83, 7.556, 6.454], [2.922, 9.03, 4.997], [2.249, 0.39, 2.812], [7.216, 1.133, 1.134], [1.472, 1.604, 0.049], [3.851, 9.366, 1.063], [0.097, 3.542, 7.191], [7.839, 4.184, 1.67], [3.753, 0.989, 5.737], [9.154, 0.397, 3.96], [0.278, 8.669, 6.58], [1.28, 3.872, 4.606], [3.254, 3.724, 10.011], [0.059, 0.39, 8.128], [0.969, 1.286, 5.274], [6.028, 5.156, 4.969], [5.27, 4.658, 2.216], [7.404, 9.247, 2.2], [10.508, 2.487, 2.374], [7.476, 1.618, 8.561], [1.7, 8.186, 2.232], [8.874, 4.177, 4.318], [3.445, 6.336, 1.051], [6.031, 2.668, 6.01], [4.714, 1.76, 0.979], [8.401, 9.44, 6.753], [0.172, 5.499, 2.358], [4.803, 7.692, 3.113], [8.577, 5.35, 9.888], [0.479, 4.414, 10.512], [8.922, 6.104, 6.415], [7.733, 4.366, 7.765], [6.206, 9.934, 10.283], [8.938, 9.742, 9.742], [6.814, 7.942, 5.033], [3.177, 3.785, 6.325], [9.116, 2.252, 10.222], [9.553, 7.968, 3.897]], "Sn": [[2.635, 8.03, 0.187], [0.429, 0.745, 3.293], [8.996, 4.007, 6.282], [3.33, 9.267, 3.092], [5.321, 1.467, 4.382]]}}, "structure_relaxed_by_dft": {"cubic_cell_side_angstrom": 10.592, "positions_angstrom": {"Ga": [[7.778, 0.557, 9.975], [4.75, 3.503, 9.067], [8.25, 0.229, 2.346], [3.857, 0.289, 7.43], [10.566, 2.735, 0.485], [2.529, 2.369, 5.202], [5.389, 10.577, 1.211], [0.482, 7.102, 3.069], [7.127, 4.483, 3.461], [3.637, 4.366, 3.091], [10.531, 4.061, 3.346], [9.842, 7.456, 5.637], [2.224, 5.001, 0.335], [4.062, 6.632, 7.847], [5.153, 6.835, 4.751], [6.208, 1.293, 7.289], [0.056, 1.757, 6.873], [5.95, 8.211, 9.715], [7.966, 5.962, 1.004], [7.946, 3.43, 9.346], [3.023, 2.351, 0.775], [9.747, 9.185, 8.064], [1.366, 0.207, 9.422], [1.936, 8.01, 6.051], [6.311, 2.969, 1.365], [2.112, 5.204, 5.617], [9.914, 8.994, 0.534], [10.343, 6.144, 10.024], [5.18, 6.469, 1.728], [8.366, 0.288, 5.613], [7.699, 8.007, 3.437], [5.015, 4.161, 6.193], [8.162, 6.28, 8.164], [6.423, 8.706, 6.653]], "O": [[5.55, 10.075, 7.577], [9.982, 10.458, 1.667], [4.155, 7.715, 9.338], [6.839, 7.583, 8.199], [7.283, 6.347, 2.772], [9.532, 7.225, 0.879], [6.575, 0.254, 5.421], [4.947, 4.984, 7.902], [1.576, 6.532, 9.957], [1.002, 9.188, 10.297], [3.486, 5.692, 4.381], [2.383, 6.487, 7.04], [3.811, 2.707, 3.87], [2.405, 3.776, 1.835], [8.9, 1.916, 6.246], [6.381, 6.888, 0.376], [2.685, 10.056, 8.449], [0.922, 6.691, 4.934], [9.698, 7.337, 8.651], [6.589, 2.578, 3.259], [6.257, 3.563, 10.145], [4.998, 10.53, 3.082], [4.626, 1.863, 8.242], [4.792, 7.56, 6.434], [2.879, 9.039, 4.972], [2.265, 0.415, 2.796], [7.205, 1.151, 1.135], [1.466, 1.583, 0.067], [3.857, 9.356, 1.056], [0.107, 3.584, 7.168], [7.85, 4.173, 1.656], [3.755, 0.971, 5.72], [9.15, 0.395, 3.967], [0.29, 8.685, 6.579], [1.287, 3.856, 4.587], [3.228, 3.7, 10.008], [0.046, 0.418, 8.129], [0.969, 1.274, 5.264], [6.035, 5.142, 4.957], [5.263, 4.636, 2.208], [7.381, 9.254, 2.178], [10.482, 2.467, 2.372], [7.465, 1.618, 8.526], [1.707, 8.192, 2.229], [8.875, 4.186, 4.289], [3.439, 6.321, 1.059], [6.032, 2.657, 6.0], [4.712, 1.759, 0.998], [8.39, 9.405, 6.739], [0.214, 5.501, 2.333], [4.786, 7.681, 3.109], [8.552, 5.326, 9.847], [0.461, 4.39, 10.481], [8.904, 6.105, 6.388], [7.694, 4.356, 7.72], [6.21, 9.94, 10.25], [8.924, 9.716, 9.727], [6.808, 7.917, 5.018], [3.166, 3.759, 6.342], [9.091, 2.227, 10.19], [9.545, 7.981, 3.873]], "Sn": [[2.634, 8.016, 0.189], [0.439, 0.731, 3.287], [8.978, 4.018, 6.252], [3.339, 9.261, 3.083], [5.328, 1.462, 4.378]]}}, "run_times": ["melt and quench on the learned potential PET-MAD-S 1.6 (with VASP's single points, to correct its pressure), 5 runs (100 atoms): 2,048 to 2,510 s each on 16 vCPUs (AMD EPYC, Intel Xeon).", "r²SCAN+rVV10 relaxation in VASP, 6 runs (100 atoms): 845 to 2,020 s each on 16 vCPUs (AMD EPYC, Intel Xeon).", "r²SCAN response to a field in VASP, 4 runs (100 atoms): 1,281 to 2,639 s each on 16 vCPUs (AMD EPYC, Intel Xeon).", "r²SCAN+rVV10 force constants in VASP, 4 runs (100 atoms): 1,222 to 1,930 s each on 16 vCPUs (AMD EPYC, Intel Xeon).", "r²SCAN+rVV10 elastic constants in VASP, 6 runs (100 atoms): 2,298 to 2,984 s each on 16 vCPUs (AMD EPYC).", "HSE06 levels in VASP, 4 runs (100 atoms): 233 to 271 s each on 16 vCPUs (AMD EPYC, Intel Xeon).", "r²SCAN optical spectrum in VASP, 4 runs (100 atoms): 1,878 to 2,565 s each on 16 vCPUs (AMD EPYC).", "melt and quench on the learned potential PET-MAD-S 1.6 (100 atoms): 1,802 s on 16 vCPUs (Intel Xeon)."]}